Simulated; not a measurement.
{"series": "Guests put into the same voids of amorphous Ti₃₅Al₁₅N₅₀, in which only the guest changes", "guest": "Zn", "host": "amorphous Ti₃₅Al₁₅N₅₀", "what": "One extra Zn atom, put in turn into each cell's roomiest void and the roomiest that lies 4.5 Å or more from that, and the lowest way that was found out of the place in which it comes to rest. That can be the site of a host atom, which it has pushed away. These are single hops, often uphill or with neighbours moving too, and not a path across the film.", "method": "Plane-wave PAW DFT in our DFT code, in neutral cells at the host's own lattice, with a Gaussian smearing of 0.1 eV and no vibrational terms. r²SCAN relaxed the atoms to about 0.025 eV/Å, and ran climbing-image elastic bands to 0.06, at the one k-point (¼, ¼, ¼) and without the program's default test that a top has only one unstable direction. Its energies are single points with a search for lower electronic states, on a shifted 2×2×2 mesh, with a smooth cutoff centred on 510 eV, and are extrapolated to no smearing. PBEsol and RPBE have the same structures, scaled to the host's volume in that functional, with no relaxation or search of their own, so a very low barrier can come out negative. They start from r²SCAN's state, or for a foreign guest from V to Ni afresh, with a moment on it.", "search": "The learned potential PET-MAD-S 1.6 let the guest fall, up to six times, to any lower state that it found within 2 Å or behind a barrier under 0.3 eV. It then pulled it in up to 16 directions until it rested in a well 2 Å or more away, and relaxed up to six of those paths. r²SCAN ran up to four of the lowest. From r²SCAN's start, another learned potential then made bands to up to 32 points around the guest, and r²SCAN ran up to three of the lowest. Where r²SCAN met a lower start, both searches proposed again from there, for up to six rounds in all. r²SCAN's lowest band from the last start that moves the guest 1.8 Å or more is given, with any that ends in a well preferred. In 2 of the voids a like guest's result pointed to a much lower path or site, so its path, or its whole structure with this guest in its place, was tried too, with more rounds from any lower start. ", "definitions": "The solution energy is the cell's with the guest, less the host's and that of an atom of the guest's element. Where the host relaxed to a lower state once the guest was taken out, that state is the reference (host_settled_by_eV). The barrier is the path's top over its start, and the top over the element is the sum of those two. Any settling of the glass along the path counts in its top and end. Where the guest's resting place includes the chief moves of a still lower state, which the same cell reached once a guest was taken out in another run, that one is the reference (host_settled_in_another_run_by_eV). An element's reference is its crystal, relaxed in each functional: hexagonal close-packed Zn. A rate is (kT/h) exp(−barrier/kT), with that prefactor assumed, for a guest that is already at the start. It ignores the hop back, and so is no rate of diffusion. Neighbours lie within 0.45 Å of the sum of the two covalent radii. Charges and volumes are Bader's, and are null where the program warned of unstable basins at or beside the guest, and for Be, whose charges proved erratic. Moments are Hirshfeld's, and in a host that is otherwise no magnet a small one on the cell alone may be an artefact. atoms_near lists those within 3.6 Å of the guest, by their x, y and z from it in Å. band is at the one k-point, and gives each image's distance of the guest from its start in Å, and its energy in eV. Of the other bands, an unfinished one was usually stopped as too high, so its top is no saddle, and one to no well ends under 0.05 eV below its top. band's_warnings are the program's own codes. estimated_change_at_a_relaxed_volume_eV comes from the pressures and the bulk modulus, and isn't included in any value.", "lab_check": "This missed its check. It rests on three loose measurements of Cu's activation energy, with a mark of 25% on average. The last probably includes the energy of solution, and our mean top over the element is 58% under it. We found no value that we could use for amorphous Ta–N, Ta–Si–N, Ti–Si–N, W–N or a carbide. In 32 scored cases in metallic glasses the same barrier was on average 53% off, and too low in all. So these single hops' barriers and rates shouldn't be taken for those of long-range diffusion. No solution energy was checked.", "known_errors": "Sites differ, so in nitrides and carbides a case's mean solution energy has a standard error of about 0.24 eV (34% of its typical size), and its mean barrier one of 0.23 eV (18%). In other hosts those are 0.16 eV (26%) and 0.18 eV (16%). A missed path leaves a barrier too high, and a missed site leaves a solution energy too high and usually its barrier too low. A settling of the glass that no run exposed counts as binding, and leaves a solution energy too low. The later rounds of the search lowered the first round's top by over 0.1 eV in 161 of 791 voids. In 5% of hops the motion across the top is chiefly the host's, so the barrier of the guest's own step may differ. In 15 cases, a search twice as hard from another seed moved 90 solution energies by a mean of 0.24 eV (31% of their mean size): 22 down and 14 up by over 0.1 eV, and at worst by 2.0. It moved 88 barriers by a mean of 0.29 eV (22% of their mean size): 22 down and 24 up by over 0.1 eV, and at worst by 2.5. It moved those 15 cases' mean barriers by a mean of 0.16 eV (12% of their mean size). Going from the one k-point to the mesh moved 1309 barriers of voids and vacancies by a mean of 0.05 eV (5% of their mean size), and a 3×3×3 mesh then moved 16 voids' barriers by a mean of 0.02 eV (1% of their mean size). VASP's r²SCAN, on the same structures, differed from 23 barriers by a mean of 0.005 eV (0.5% of their mean size). The test of a top's order left 13 voids' barriers unchanged, 12 of them in metallic glasses. Three more, in trial cells of nitrides, gave no comparison, as the repeat found a lower start. No larger cell was tried.", "the_host": {"cells": "3 periodic cells with no surface, chosen from four or five for a low energy and no strong Bragg peak, though so small a cell can be partly ordered or demixed. Learned potentials quenched them from the melt (NEP89, under 1 GPa, at about 400 K/ps; PET-MAD-S 1.6 at about 200 K/ps), with springs to keep hot anions from pairing. The learned PET-MAD-S 1.6 annealed each briefly and kept whichever of 430 or more local disturbances, swaps of unlike atoms among them, lowered it, and r²SCAN relaxed it to about zero stress. Such a glass can still settle further, and a deposited film can be more porous, less pure or crystalline.", "atoms_in_a_cell": {"Al": 18, "N": 60, "Ti": 42}, "in_r²SCAN_without_spin": {"density_g_cm3": 4.16, "one_cell's_rough_bulk_modulus_GPa": 170, "states_at_the_Fermi_level_per_eV_and_atom": 0.29, "mean_Bader_charges_e": {"Al": 2.34, "N": -1.94, "Ti": 1.77}}}, "over_the_voids": {"solution_energy_eV": {"count": 6, "mean": {"r²SCAN": 1.16, "PBEsol": 0.88, "RPBE": 1.25}, "r²SCAN's_range": [0.46, 2.08], "r²SCAN's_standard_error": 0.31, "methods'_agreement_beyond_0.05_eV": {"on_each_member's_sign": {"agree": 6, "disagree": 0}, "on_each_pair's_order": {"agree": 11, "disagree": 1, "too_close_to_tell": 3}}}, "barrier_eV": {"count": 6, "mean": {"r²SCAN": 1.39, "PBEsol": 1.22, "RPBE": 1.31}, "r²SCAN's_range": [0.89], "r²SCAN's_standard_error": 0.18, "methods'_agreement_beyond_0.05_eV": {"on_each_member's_sign": {"agree": 6, "disagree": 0}, "on_each_pair's_order": {"agree": 11, "disagree": 2, "too_close_to_tell": 2}}}, "top_over_the_element_eV": {"count": 6, "mean": {"r²SCAN": 2.55, "PBEsol": 2.09, "RPBE": 2.56}, "r²SCAN's_range": [1.7, 3.64], "r²SCAN's_standard_error": 0.28, "methods'_agreement_beyond_0.05_eV": {"on_each_member's_sign": {"agree": 6, "disagree": 0}, "on_each_pair's_order": {"agree": 12, "disagree": 1, "too_close_to_tell": 2}}}}, "voids": [{"cell": 1, "solution_energy_eV": {"r²SCAN": 1.27, "PBEsol": 0.92, "RPBE": 1.42}, "barrier_eV": {"r²SCAN": 1.02, "PBEsol": 1.12, "RPBE": 0.91}, "top_over_the_element_eV": {"r²SCAN": 2.29, "PBEsol": 2.04, "RPBE": 2.32}, "end_over_start_eV": {"r²SCAN": 0.48, "PBEsol": 0.66, "RPBE": 0.43}, "log10_of_the_hop's_rate_per_s": {"100 °C": {"r²SCAN": -0.9, "PBEsol": -2.2, "RPBE": 0.6, "spread": 2.8}, "400 °C": {"r²SCAN": 5.5, "PBEsol": 4.8, "RPBE": 6.3, "spread": 1.5}}, "host_settled_in_another_run_by_eV": {"r²SCAN": 0.12}, "in_r²SCAN": {"start's_distance_from_the_void_Å": 0.4, "at_the_start": {"neighbours": {"N": {"count": 3, "shortest_Å": 2.12, "mean_Å": 2.22}, "Ti": {"count": 6, "shortest_Å": 2.68, "mean_Å": 2.83}}, "charge_e": 0.42, "volume_Å³": 14.1, "moment_μB": 0.0, "cell's_moment_μB": 0.4}, "host_atoms_displaced_over_1_Å_at_the_start": {}, "rise_in_the_cell's_pressure_on_insertion_GPa": -0.07, "estimated_change_at_a_relaxed_volume_eV": {"solution_energy": 0.0, "barrier": -0.03}, "at_the_top": {"neighbours": {"Al": {"count": 2, "shortest_Å": 2.59, "mean_Å": 2.68}, "N": {"count": 3, "shortest_Å": 2.2, "mean_Å": 2.21}, "Ti": {"count": 4, "shortest_Å": 2.49, "mean_Å": 2.68}}, "charge_e": 0.19, "volume_Å³": 15.5, "moment_μB": 0.0, "cell's_moment_μB": 1.3, "atoms_near": "N -0.82 -0.94 -1.81; N 2.10 0.09 -0.67; N 0.61 -2.15 0.09; Ti -1.20 1.72 1.34; Ti 1.22 -1.32 -1.79; Ti 1.83 1.73 0.59; Al -1.21 -2.28 -0.28; N -2.46 1.10 -0.09; Al 1.72 -1.64 1.43; Ti -2.42 0.36 -1.90; N 0.22 3.00 0.80; N -2.16 -1.90 1.30; N 0.90 -1.17 2.97; Al -3.34 -0.41 0.66; N -0.98 1.17 3.14"}, "moving_most_across_the_top": "the guest", "at_the_end": {"neighbours": {"Al": {"count": 3, "shortest_Å": 2.54, "mean_Å": 2.7}, "N": {"count": 2, "shortest_Å": 2.02, "mean_Å": 2.04}, "Ti": {"count": 3, "shortest_Å": 2.54, "mean_Å": 2.66}}, "charge_e": 0.23, "volume_Å³": 14.8, "moment_μB": 0.0, "cell's_moment_μB": 1.0}, "jump_Å": 2.74, "neighbours_left_behind": 6, "other_atoms_that_moved_over_1_Å": ["Al 1.2"], "band": [[0.0, 0.0], [0.3, 0.13], [0.9, 0.44], [1.4, 0.75], [1.8, 0.96], [2.3, 0.77], [2.7, 0.41]], "other_bands'_tops_eV": ["0.96", "1.17", "1.28 (unfinished)", "1.42 (unfinished)", "1.89 (unfinished)"], "moved_with_spin": false, "rise_in_the_cell's_pressure_from_start_to_top_GPa": 1.16}}, {"cell": 1, "solution_energy_eV": {"r²SCAN": 0.55, "PBEsol": 0.32, "RPBE": 0.7}, "barrier_eV": {"r²SCAN": 1.15, "PBEsol": 1.08, "RPBE": 0.99}, "top_over_the_element_eV": {"r²SCAN": 1.7, "PBEsol": 1.4, "RPBE": 1.69}, "end_over_start_eV": {"r²SCAN": 0.44, "PBEsol": 0.5, "RPBE": 0.49}, "log10_of_the_hop's_rate_per_s": {"100 °C": {"r²SCAN": -2.7, "PBEsol": -1.8, "RPBE": -0.5, "spread": 2.2}, "400 °C": {"r²SCAN": 4.5, "PBEsol": 5.0, "RPBE": 5.7, "spread": 1.2}}, "in_r²SCAN": {"start's_distance_from_the_void_Å": 0.8, "at_the_start": {"neighbours": {"Al": {"count": 3, "shortest_Å": 2.67, "mean_Å": 2.78}, "N": {"count": 3, "shortest_Å": 2.06, "mean_Å": 2.09}, "Ti": {"count": 3, "shortest_Å": 2.51, "mean_Å": 2.89}}, "charge_e": 0.46, "volume_Å³": 14.5, "moment_μB": 0.0, "atoms_near": "N -1.80 -1.00 -0.10; N -0.92 1.49 -1.11; N 1.05 0.95 1.60; Ti 2.43 0.41 -0.47; Al -1.49 -1.22 1.85; Al -2.56 0.59 -0.93; N 2.49 -1.17 0.73; Al 0.14 1.23 -2.59; Ti -0.83 -2.34 -1.47; N 0.18 -1.85 2.47; Al -0.82 3.07 -0.18; N 2.01 1.25 -2.23; Ti 1.74 -2.75 -0.25; Ti 0.59 -0.08 3.36; Al 0.56 2.58 2.33; N -1.62 0.02 3.16"}, "host_atoms_displaced_over_1_Å_at_the_start": {}, "rise_in_the_cell's_pressure_on_insertion_GPa": 0.54, "estimated_change_at_a_relaxed_volume_eV": {"solution_energy": -0.02, "barrier": -0.01}, "at_the_top": {"neighbours": {"Al": {"count": 1, "shortest_Å": 2.45, "mean_Å": 2.45}, "N": {"count": 1, "shortest_Å": 2.16, "mean_Å": 2.16}, "Ti": {"count": 5, "shortest_Å": 2.45, "mean_Å": 2.83}}, "charge_e": 0.0, "volume_Å³": 15.9, "moment_μB": 0.0}, "moving_most_across_the_top": "the guest", "at_the_end": {"neighbours": {"Al": {"count": 2, "shortest_Å": 2.45, "mean_Å": 2.52}, "N": {"count": 1, "shortest_Å": 2.13, "mean_Å": 2.13}, "Ti": {"count": 5, "shortest_Å": 2.52, "mean_Å": 2.65}}, "charge_e": -0.74, "volume_Å³": 19.1, "moment_μB": 0.0}, "jump_Å": 2.43, "neighbours_left_behind": 5, "other_atoms_that_moved_over_1_Å": [], "band": [[0.0, 0.0], [0.4, 0.15], [1.0, 0.66], [1.6, 1.15], [2.1, 0.98], [2.4, 0.58], [2.5, 0.45], [2.5, 0.57], [2.4, 0.58], [2.4, 0.48]], "band's_warnings": ["neb_end_point"], "other_bands'_tops_eV": ["1.15", "1.15", "1.15"], "moved_with_spin": false, "rise_in_the_cell's_pressure_from_start_to_top_GPa": 0.17}}, {"cell": 2, "solution_energy_eV": {"r²SCAN": 2.06, "PBEsol": 1.79, "RPBE": 2.05}, "barrier_eV": {"r²SCAN": 1.58, "PBEsol": 1.5, "RPBE": 1.59}, "top_over_the_element_eV": {"r²SCAN": 3.64, "PBEsol": 3.29, "RPBE": 3.63}, "end_over_start_eV": {"r²SCAN": 1.2, "PBEsol": 1.19, "RPBE": 1.18}, "log10_of_the_hop's_rate_per_s": {"100 °C": {"r²SCAN": -8.4, "PBEsol": -7.3, "RPBE": -8.6, "spread": 1.3}, "400 °C": {"r²SCAN": 1.3, "PBEsol": 1.9, "RPBE": 1.3, "spread": 0.6}}, "in_r²SCAN": {"start's_distance_from_the_void_Å": 0.1, "at_the_start": {"neighbours": {"Al": {"count": 3, "shortest_Å": 2.6, "mean_Å": 2.69}, "N": {"count": 3, "shortest_Å": 2.07, "mean_Å": 2.19}, "Ti": {"count": 5, "shortest_Å": 2.53, "mean_Å": 2.77}}, "charge_e": 0.39, "volume_Å³": 12.4, "moment_μB": 0.0, "atoms_near": "N -0.91 1.63 0.90; N 1.18 -0.32 1.81; N -2.20 -0.65 -0.43; Ti -0.95 -1.96 -1.28; Ti 2.54 0.14 0.21; Al -0.19 -1.64 2.01; N -0.27 -2.61 0.42; Al 0.00 2.69 -0.34; Al -2.18 1.05 -1.33; Ti 0.86 1.74 2.07; Ti 1.70 -1.18 -1.98; N -0.69 1.99 -1.95; N 1.82 2.33 0.41; N 2.36 0.72 -1.75; N -0.10 -1.04 -2.85; Ti -2.72 0.70 1.25; N -1.84 -1.03 2.70; N 2.96 -1.85 -0.28; Ti 1.46 -3.22 -0.06"}, "host_atoms_displaced_over_1_Å_at_the_start": {}, "rise_in_the_cell's_pressure_on_insertion_GPa": 0.84, "estimated_change_at_a_relaxed_volume_eV": {"solution_energy": -0.02, "barrier": -0.03}, "at_the_top": {"neighbours": {"Al": {"count": 2, "shortest_Å": 2.55, "mean_Å": 2.61}, "N": {"count": 4, "shortest_Å": 1.91, "mean_Å": 2.01}, "Ti": {"count": 5, "shortest_Å": 2.5, "mean_Å": 2.69}}, "charge_e": 0.82, "volume_Å³": 9.6, "moment_μB": 0.0, "cell's_moment_μB": 2.5}, "moving_most_across_the_top": "N, 2.0 Å from the guest", "at_the_end": {"neighbours": {"Al": {"count": 2, "shortest_Å": 2.55, "mean_Å": 2.62}, "N": {"count": 4, "shortest_Å": 1.88, "mean_Å": 2.01}, "Ti": {"count": 5, "shortest_Å": 2.49, "mean_Å": 2.72}}, "charge_e": 0.94, "volume_Å³": 9.0, "moment_μB": 0.0, "cell's_moment_μB": 1.0}, "jump_Å": 3.09, "neighbours_left_behind": 7, "other_atoms_that_moved_over_1_Å": [], "band": [[0.0, 0.0], [0.0, 0.05], [0.1, 0.15], [0.1, 0.37], [0.5, 0.55], [1.3, 1.01], [2.1, 1.31], [2.6, 1.52], [2.9, 1.61], [3.0, 1.39], [3.1, 1.22]], "other_bands'_tops_eV": ["1.61", "1.86", "1.86", "1.92 (unfinished)"], "proposed_paths_that_gave_no_band": 1, "moved_with_spin": false, "rise_in_the_cell's_pressure_from_start_to_top_GPa": 0.55}}, {"cell": 2, "solution_energy_eV": {"r²SCAN": 2.08, "PBEsol": 1.73, "RPBE": 2.08}, "barrier_eV": {"r²SCAN": 0.89, "PBEsol": 0.88, "RPBE": 0.81}, "top_over_the_element_eV": {"r²SCAN": 2.98, "PBEsol": 2.62, "RPBE": 2.89}, "end_over_start_eV": {"r²SCAN": 0.66, "PBEsol": 0.8, "RPBE": 0.65}, "log10_of_the_hop's_rate_per_s": {"100 °C": {"r²SCAN": 0.8, "PBEsol": 0.9, "RPBE": 2.0, "spread": 1.2}, "400 °C": {"r²SCAN": 6.5, "PBEsol": 6.5, "RPBE": 7.1, "spread": 0.6}}, "host_settled_in_another_run_by_eV": {"r²SCAN": 0.14}, "in_r²SCAN": {"start's_distance_from_the_void_Å": 2.8, "at_the_start": {"neighbours": {"Al": {"count": 4, "shortest_Å": 2.56, "mean_Å": 2.66}, "N": {"count": 3, "shortest_Å": 2.03, "mean_Å": 2.07}, "Ti": {"count": 3, "shortest_Å": 2.44, "mean_Å": 2.64}}, "charge_e": 0.37, "volume_Å³": 12.0, "moment_μB": 0.0}, "host_atoms_displaced_over_1_Å_at_the_start": {"Al": 2, "N": 2}, "rise_in_the_cell's_pressure_on_insertion_GPa": 1.51, "estimated_change_at_a_relaxed_volume_eV": {"solution_energy": -0.11, "barrier": -0.06}, "at_the_top": {"neighbours": {"Al": {"count": 3, "shortest_Å": 2.39, "mean_Å": 2.55}, "N": {"count": 3, "shortest_Å": 1.89, "mean_Å": 2.0}, "Ti": {"count": 2, "shortest_Å": 3.04, "mean_Å": 3.06}}, "charge_e": 0.98, "volume_Å³": 10.0, "moment_μB": 0.0, "cell's_moment_μB": 0.3, "atoms_near": "N 0.46 -1.52 1.02; N 0.38 1.88 -0.07; N -2.08 0.48 0.54; Al 0.59 -0.13 -2.31; N 2.01 -0.49 -1.22; Al -0.80 1.81 1.43; N -1.23 -0.53 -2.06; Al -0.27 -0.92 2.65; N 0.09 0.91 2.77; Al -0.37 -2.94 0.22; Ti -2.72 -1.14 -0.74; Ti 2.55 -1.59 0.66; Al 1.90 2.85 0.39; Ti -1.55 1.39 -2.80; Al -2.92 2.07 -0.06"}, "moving_most_across_the_top": "the guest", "at_the_end": {"neighbours": {"Al": {"count": 3, "shortest_Å": 2.39, "mean_Å": 2.49}, "N": {"count": 3, "shortest_Å": 1.9, "mean_Å": 1.95}, "Ti": {"count": 1, "shortest_Å": 2.76, "mean_Å": 2.76}}, "charge_e": 0.94, "volume_Å³": 9.9, "moment_μB": 0.0, "cell's_moment_μB": 0.5}, "jump_Å": 2.06, "neighbours_left_behind": 5, "other_atoms_that_moved_over_1_Å": [], "band": [[0.0, 0.0], [0.3, 0.37], [0.7, 0.67], [1.3, 0.76], [1.8, 0.95], [2.0, 0.79], [1.9, 0.65], [2.0, 0.78], [2.1, 0.73]], "band's_warnings": ["neb_end_point"], "other_bands'_tops_eV": ["1.04 (to no well)", "1.13 (unfinished)", "1.41 (unfinished)"], "moved_with_spin": false, "rise_in_the_cell's_pressure_from_start_to_top_GPa": 0.47}}, {"cell": 3, "solution_energy_eV": {"r²SCAN": 0.56, "PBEsol": 0.32, "RPBE": 0.54}, "barrier_eV": {"PBEsol": 1.73, "RPBE": 1.96}, "top_over_the_element_eV": {"r²SCAN": 2.61, "PBEsol": 2.05, "RPBE": 2.49}, "end_over_start_eV": {"PBEsol": 1.67, "RPBE": 1.81}, "log10_of_the_hop's_rate_per_s": {"100 °C": {"r²SCAN": -14.8, "PBEsol": -10.4, "RPBE": -13.5, "spread": 4.4}, "400 °C": {"r²SCAN": -2.2, "PBEsol": 0.2, "RPBE": -1.5, "spread": 2.4}}, "in_r²SCAN": {"start's_distance_from_the_void_Å": 1.8, "at_the_start": {"neighbours": {"Al": {"count": 1, "shortest_Å": 2.54, "mean_Å": 2.54}, "Ti": {"count": 6, "shortest_Å": 2.57, "mean_Å": 2.86}}, "charge_e": -0.91, "volume_Å³": 22.6, "moment_μB": 0.0, "cell's_moment_μB": 1.7}, "host_atoms_displaced_over_1_Å_at_the_start": {"N": 2}, "rise_in_the_cell's_pressure_on_insertion_GPa": 1.38, "estimated_change_at_a_relaxed_volume_eV": {"solution_energy": -0.05, "barrier": -0.02}, "at_the_top": {"neighbours": {"Al": {"count": 2, "shortest_Å": 2.56, "mean_Å": 2.66}, "N": {"count": 2, "shortest_Å": 2.0, "mean_Å": 2.1}, "Ti": {"count": 5, "shortest_Å": 2.52, "mean_Å": 2.81}}, "charge_e": 0.08, "volume_Å³": 15.9, "moment_μB": 0.0, "cell's_moment_μB": 1.4}, "moving_most_across_the_top": "Al, 2.6 Å from the guest", "at_the_end": {"neighbours": {"Al": {"count": 2, "shortest_Å": 2.73, "mean_Å": 2.73}, "N": {"count": 2, "shortest_Å": 2.04, "mean_Å": 2.05}, "Ti": {"count": 5, "shortest_Å": 2.64, "mean_Å": 2.87}}, "charge_e": 0.23, "volume_Å³": 15.4, "moment_μB": 0.0, "cell's_moment_μB": 1.5}, "jump_Å": 3.28, "neighbours_left_behind": 5, "other_atoms_that_moved_over_1_Å": ["Al 1.2"], "band": [[0.0, 0.0], [0.4, 0.08], [0.8, 0.31], [1.3, 0.7], [1.8, 1.13], [2.2, 1.49], [2.8, 1.91], [3.0, 2.07], [3.3, 1.92]], "other_bands'_tops_eV": ["2.45", "3.44 (unfinished)", "3.99 (unfinished)", "4.23 (unfinished)"], "moved_with_spin": false, "rise_in_the_cell's_pressure_from_start_to_top_GPa": 0.28}}, {"cell": 3, "solution_energy_eV": {"r²SCAN": 0.46, "PBEsol": 0.17, "RPBE": 0.69}, "barrier_eV": {"r²SCAN": 1.63, "PBEsol": 1.0, "RPBE": 1.64}, "top_over_the_element_eV": {"r²SCAN": 2.09, "PBEsol": 1.17, "RPBE": 2.33}, "end_over_start_eV": {"r²SCAN": 1.45, "PBEsol": 0.89, "RPBE": 1.48}, "log10_of_the_hop's_rate_per_s": {"100 °C": {"r²SCAN": -9.1, "PBEsol": -0.6, "RPBE": -9.2, "spread": 8.6}, "400 °C": {"r²SCAN": 1.0, "PBEsol": 5.7, "RPBE": 0.9, "spread": 4.8}}, "in_r²SCAN": {"start's_distance_from_the_void_Å": 3.0, "at_the_start": {"neighbours": {"Al": {"count": 1, "shortest_Å": 2.67, "mean_Å": 2.67}, "N": {"count": 4, "shortest_Å": 2.04, "mean_Å": 2.18}, "Ti": {"count": 5, "shortest_Å": 2.6, "mean_Å": 2.83}}, "charge_e": 0.2, "volume_Å³": 15.3, "moment_μB": 0.0, "cell's_moment_μB": 0.4, "atoms_near": "N 1.26 1.61 0.14; N -1.56 0.87 -1.02; N -0.22 0.55 2.23; N -1.51 -1.75 0.18; Ti 0.28 -2.54 0.52; Al 1.03 -0.88 -2.30; Ti -0.62 2.60 -0.25; Ti 2.78 0.57 -0.64; Ti -2.93 -0.43 -0.19; Ti 1.70 1.22 2.13; Ti -1.93 -0.91 -2.53; N 1.71 -2.55 -1.76; N -0.32 -2.50 2.49; N 2.36 0.37 -2.64"}, "host_atoms_displaced_over_1_Å_at_the_start": {"Ti": 2}, "rise_in_the_cell's_pressure_on_insertion_GPa": 0.03, "estimated_change_at_a_relaxed_volume_eV": {"solution_energy": 0.0, "barrier": -0.08}, "at_the_top": {"neighbours": {"Al": {"count": 1, "shortest_Å": 2.6, "mean_Å": 2.6}, "N": {"count": 3, "shortest_Å": 1.9, "mean_Å": 2.08}, "Ti": {"count": 4, "shortest_Å": 2.71, "mean_Å": 2.81}}, "charge_e": 0.94, "volume_Å³": 11.7, "moment_μB": 0.0, "cell's_moment_μB": 2.7, "atoms_near": "N -1.81 0.02 0.56; N 1.11 0.77 1.45; N -0.58 -1.08 -2.02; N 2.15 -0.40 -1.31; Al 1.01 -1.92 -1.44; Ti -0.92 1.78 1.82; Ti 2.70 -0.20 0.70; Ti -2.15 -1.71 -0.78; Ti 1.68 1.61 -1.71; N 1.19 -2.74 0.21; N 1.01 2.86 -0.39; Al -1.04 0.48 -3.00; N -1.79 2.86 0.25; Ti -3.13 1.37 -0.10; N -2.46 1.21 -2.07; N 0.22 1.88 -2.92; N -1.55 -2.64 1.69; Ti -2.88 -1.09 1.75; Ti 1.92 2.63 1.49"}, "moving_most_across_the_top": "the guest", "at_the_end": {"neighbours": {"Al": {"count": 1, "shortest_Å": 2.81, "mean_Å": 2.81}, "N": {"count": 2, "shortest_Å": 1.93, "mean_Å": 2.05}, "Ti": {"count": 6, "shortest_Å": 2.54, "mean_Å": 2.88}}, "charge_e": 0.55, "volume_Å³": 12.4, "moment_μB": 0.0, "cell's_moment_μB": 0.7}, "jump_Å": 2.0, "neighbours_left_behind": 5, "other_atoms_that_moved_over_1_Å": ["Al 1.0"], "band": [[0.0, 0.0], [0.1, -0.05], [0.2, 0.26], [0.2, 0.63], [0.5, 0.47], [0.4, 0.81], [1.6, 1.65], [2.0, 1.49]], "band's_warnings": ["neb_end_point"], "other_bands'_tops_eV": ["2.20", "2.56 (unfinished)"], "moved_with_spin": false, "rise_in_the_cell's_pressure_from_start_to_top_GPa": -1.89}}], "run_times": ["a search for paths on the learned potential PET-MAD-S 1.6 (121 atoms): 3,393 s on 16 vCPUs (Intel Xeon).", "r²SCAN relaxations and elastic bands in our DFT code, for a guest in a void, 18 runs (121 atoms): 26 to 69 s each on one H100.", "searches for saddles and their ends with a learned potential, and not DFT, 8 runs (121 atoms): 26 to 86 s each on one shared H100.", "searches for lower electronic states, and single points in r²SCAN, PBEsol and RPBE, in our DFT code, 7 runs (120 to 121 atoms): 42 to 236 s each on one H100.", "a search for paths on the learned potential PET-MAD-S 1.6, 2 runs (121 atoms): 2,164 to 3,033 s each on 4 vCPUs (AMD EPYC 9755).", "r²SCAN relaxation of an element's crystal in our DFT code (2 atoms): 9 s on 8 vCPUs (AMD EPYC).", "PBEsol relaxation of an element's crystal in our DFT code (2 atoms): 6 s on 8 vCPUs (AMD EPYC).", "RPBE relaxation of an element's crystal in our DFT code (2 atoms): 7 s on 8 vCPUs (AMD EPYC).", "searches for lower electronic states, and single points in r²SCAN, PBEsol and RPBE, in our DFT code, 2 runs (120 atoms): 34 to 71 s each on one H200."]}